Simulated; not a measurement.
{"formula": "Sr2RhPd3In4", "space_group": "P-4m2", "property": "plasma frequency and Fermi velocity", "method": {"name": "r²SCAN", "program": "The DFT code and BoltzTraP2 26.3.1", "known_error": "In our tests on 28 metals, its plasma frequencies missed the measured ones by 13% in the median and were mostly too high, most of all in the magnets Fe and FeSn, at 1.7 and 2.6 times the measured."}, "notes": ["BoltzTraP2 interpolated the bands from 594 irreducible k-points. The sums over the Fermi surface are at 300 K, without spin–orbit coupling. The plasma frequency is Drude's, unscreened. All electrons are taken to have one mean free path λ, which isn't calculated. Correlations that make electrons heavier are left out."], "values": {"plasma_frequency_eV": 4.19, "rms_fermi_velocity_1e5_m_per_s": 5.68, "resistivity_times_mean_free_path_1e-16_ohm_m2": 17.2, "lowest_plasma_frequency_eV": 3.7, "highest_plasma_frequency_eV": 4.42, "resistivity_times_mean_free_path_along_best_axis_1e-16_ohm_m2": 15.0, "resistivity_times_mean_free_path_along_worst_axis_1e-16_ohm_m2": 24.5}, "structure": {"cell": {"a": 4.595, "c": 10.943}, "sites": [["Sr", "2g", 0, 0.5, 0.2382], ["Rh", "1a", 0, 0, 0], ["Pd", "1b", 0.5, 0.5, 0], ["Pd", "2g", 0, 0.5, 0.6341], ["In", "1c", 0.5, 0.5, 0.5], ["In", "1d", 0, 0, 0.5], ["In", "2g", 0, 0.5, 0.8776]], "relaxed_in": "r²SCAN", "starting_structure": "a calculated one from the Alexandria database"}, "ground_state": {"method": "r²SCAN", "program": "dft", "energy_above_hull_meV_per_atom": 31, "magnetic_order": "none"}, "notes_on_the_results": {"notes": ["The plasma frequency is 4.42 eV in the ab plane and 3.70 along c, with a root mean square of 4.19. On their own k-mesh, these sums have 0.48 states per eV and atom at the Fermi level.", "The resistivity times λ is 15.0 × 10⁻¹⁶ Ω m² in the ab plane and 24.5 along c, with a harmonic mean of 17.2."]}, "run_times": {"this_property": ["r²SCAN single point with band energies (10 atoms, 196 k-points, bands at 40 k-points): 25 s on 4 vCPUs (AMD EPYC).", "r²SCAN single point with band energies, 6 runs (10 atoms, 196 k-points): from 18 s (bands at 228 k-points) to 42 s (bands at 320 k-points) on 16 vCPUs (AMD EPYC), summing to 3.0 min.", "BoltzTraP2, band interpolation and Boltzmann transport, 4 runs (10 atoms, 10 bands): from 8 s (228 irreducible k-points) to 10 s (594 irreducible k-points) on 4 vCPUs (AMD EPYC), summing to 37 s.", "Together these used 53 vCPU-minutes."]}}